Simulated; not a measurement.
{"property": "adsorption energy", "adsorbate": "PCl3", "adsorbate_name": "phosphorus trichloride", "adsorbate_formula": "Cl3P", "surface": "bare TiN(100)", "series": ["Adsorption of the compounds MCl3 on bare TiN(100), changing the central atom M", "Adsorption of PCl3 on the metals, nitrides and oxides that meet in selective deposition, changing the surface"], "definition": "The energy of the slab with one adsorbate, less those of the relaxed clean slab and the free adsorbate, so that a negative one means binding. It has no zero-point, thermal or spin–orbit term.", "method": "Plane-wave PAW DFT, with a dipole correction and Gaussian smearing of 0.2 eV, extrapolated to none. r²SCAN+rVV10 relaxed the slabs at a cutoff of 570 eV with a shifted 2×2 mesh, and their energies are single points with a Γ-centred 3×3 mesh. rev-vdW-DF2 and vdW-DF2 each relaxed the lowest structure and its references again, with no search of its own (so a looser form may be lower in it) and with the slab scaled to its own lattice, at 510 eV (570 for vdW-DF2). The free adsorbate is in a box, at Γ with 0.01 eV of smearing. The DFT code's cutoffs are the middle of a smooth edge, and its single points have its search for lower electronic states. The slab's runs have no spin.", "slab": "The slab was cut from the bulk crystal, with 4 atomic layers. The lowest 2 are held at the bulk's places. Its cell has 52 Ti and 52 N, and one adsorbate on one side, which is 0.86 per nm².", "search": "The learned potential PET-MAD with D3 and another learned potential proposed poses from 208 starts and 48 further moves. DFT took a few steps in 19 trials, and went on to relax 4. The search was for the whole molecule, and didn't look for its reactions, whose products may lie much lower. Starts were put in contact, so a barrier may lie between the gas and a structure here.", "known_errors": "Against 5 measured energies of small molecules on RuO₂, IrO₂ and TiN, r²SCAN+rVV10 failed our check. It missed them by 0.47 eV on average (41% of their mean), mostly binding too strongly. The other methods' errors in the energies were 31% in rev-vdW-DF2, 17% in vdW-DF2 and 36% in RPBE. None of those adsorbates had Cl or P. Against the RPA on its own structures, on Cu, Ru, Mo and TiN, r²SCAN+rVV10 bound molecules more strongly by 0.42 eV on average (44%, in 38 cases), and atoms and radicals by 0.45 eV (12%, in 17). rev-vdW-DF2 did so by 21% and 13%. In 70 random cases, two searches that were at least as thorough as this one differed by over 0.05 eV in five (by up to 1.2 eV, or about 50%), and in a sixth only one of them found a minimum with the molecule whole. So a lower structure is missed in a few per cent or more. In 25 cases, 1.3 to 2 times the area moved the energy by 0.02 eV on average (1%), and 0.19 at most. On ten metallic faces two more held layers moved CO's and O's energies by 0.06 eV on average (2%), and by 0.13 at most. ", "doubts": ["Some of these results are doubtful; see the notes after them."], "why_null": {"vdW-DF2": "It didn't keep this form in that functional. It is split into ClP (bonded to the surface's Ti) and 2 × Cl (bonded to the surface's Ti). Within the adsorbate 2 P–Cl bonds opened."}, "lower_product_from_another_start": {"about": "So in r²SCAN+rVV10 the whole adsorbate is at best metastable. The barrier to this wasn't calculated and may be high, and other products may lie lower.", "binding": "It is split into Cl2P (bonded to the surface's Ti) and Cl (bonded to the surface's Ti). Within the adsorbate 1 P–Cl bond opened.", "energy_from_the_same_zero_eV": {"r²SCAN+rVV10": -3.44, "rev-vdW-DF2": -2.95, "vdW-DF2": -3.06}}, "in_r²SCAN+rVV10": {"geometry": {"about": "A bond here is a distance within 0.4 Å of the sum of two covalent radii, or 0.3 Å with H.", "binding": "3 of its Cl are each bonded to 1 Ti of the surface; its P is bonded to 1 Ti of the surface.", "bonds_to_the_surface": {"adsorbate Cl (which had bonds to 1 P) to surface Ti (which had 5 N among its neighbours)": {"ang": [2.55, 2.55, 2.61], "bond_index_ICOBI": [0.38, 0.38, 0.3]}, "adsorbate P (which had bonds to 3 Cl) to surface Ti (which had 5 N among its neighbours)": {"ang": [2.95], "bond_index_ICOBI": [0.45]}}, "height_of_its_lowest_Cl_over_the_outermost_N_and_Ti_ang": 2.53, "its_most_changed_bonds_free_and_adsorbed_ang": {"P–Cl": [[2.056, 2.445], [2.055, 2.44], [2.055, 2.197]]}, "angles_free_and_adsorbed_deg": {"at its bonded P": [[100.6, 100.6, 100.7], [82.6, 82.7, 163.1]]}, "largest_move_in_the_slab_but_for_H_ang": {"Ti": 0.17}, "shortest_distance_to_its_periodic_images_ang": 6.1}, "parts_of_the_energy_eV": {"straining_the_slab": 0.89, "straining_the_adsorbate": 2.98, "between_its_periodic_images_without_the_slab": 0.0, "joining_the_two_in_those_shapes": -6.3}, "rVV10's_term_within_the_whole_eV": -0.51, "bader_charges_e": {"net_on_the_adsorbate's_atoms": -1.32, "at_its_closest_bonds_before_and_after": {"adsorbate Cl (which had bonds to 1 P)": [-0.55, -0.61], "adsorbate P (which had bonds to 3 Cl)": [1.64, 0.46], "surface Ti (which had 5 N among its neighbours)": [1.84, 1.91]}}, "dipole_of_the_free_adsorbate_debye": 0.48, "work_function_clean_and_covered_eV": [2.78, 4.33], "d_band_centre_of_the_clean_site_from_the_fermi_level_eV": {"Ti": 0.83}, "vibrations": {"about": "Harmonic and unscaled. The slab is fixed but for atoms bonded to the adsorbate (unless 6.5 or more times as heavy as their partner), so some modes are partly the slab's. The zero-point change is with all of it fixed. The adsorbed list has only modes with over 12% of their kinetic energy on the adsorbate. Modes against the surface are rough, and those under 100 cm⁻¹ aren't listed.", "free_per_cm": [505, 486, 486, 255, 183, 183], "adsorbed_per_cm": [345, 280, 279, 247, 227, 204, 198, 186, 178, 169, 159], "change_of_zero_point_energy_on_adsorption_eV": 0.0}, "structure": {"about": "In Å, from the slab's nearest atom, with z along the outward normal.", "cell_ang": [[10.77, 0.0, 0.0], [0.0, 10.77, 0.0], [0.0, 0.0, 27.0]], "adsorbate": ["P 0.32 2.28 2.70", "Cl -0.44 4.59 2.49", "Cl -1.83 1.85 2.50", "Cl 0.50 -0.15 2.49"], "nearest_atoms_of_the_slab": ["Ti 0.00 0.00 0.00", "Ti -0.85 4.27 0.00", "Ti -2.47 1.73 -0.03", "N -0.46 2.12 -0.10", "Ti 1.56 2.53 0.04", "N 2.06 0.48 -0.04", "N 1.24 4.62 -0.04", "N 0.39 -2.04 -0.02", "N -1.27 6.30 -0.02", "N -2.93 3.81 0.00", "N -2.10 -0.37 0.00", "Ti 2.47 -1.60 -0.11", "Ti 0.81 6.69 -0.12", "N -4.58 1.30 0.03"]}}, "as_the_other_functionals_relaxed_it": {"rev-vdW-DF2": {"lattice_longer_by_percent": 0.1, "bond_from_its_Cl_to_Ti_ang": 2.55}}, "orbital_levels_from_the_vacuum_eV": {"about": "An empty level within 1.2 eV of the vacuum is left out.", "r²SCAN+rVV10": {"free_adsorbate": {"highest_filled": -7.31, "lowest_empty": -2.1}}}, "notes_on_the_results": {"doubts": ["It counts as whole, but has 2 P–Cl bonds stretched by over 18%, and so has gone part of the way to a reaction."]}, "runs_below": "They are those on the slab with its adsorbate, and any that ran out of memory. The references' had like inputs, and are left out with their warnings. The first steps were stopped after six on purpose, which the DFT code can call a failure.", "run_times": ["relaxations with a learned potential, and not DFT (108 atoms): 21 s on one shared H100.", "search for poses with the learned potential PET-MAD-S 1.6.0 and D3 (108 atoms): 611 s on 16 vCPUs (Intel Xeon).", "r²SCAN+rVV10 first steps from several poses in the DFT code, 6 runs (108 atoms): 179 to 1,056 s each on 8 vCPUs (AMD EPYC).", "r²SCAN+rVV10 relaxation, 3 runs (108 atoms): 166 to 538 s each on 8 vCPUs (AMD EPYC, Intel Xeon).", "r²SCAN+rVV10 forces at displaced structures, for vibrations, in the DFT code, 2 runs (108 atoms): 2,776 to 2,855 s each on 8 vCPUs (AMD EPYC).", "r²SCAN+rVV10 single point, 4 runs (108 atoms): 213 to 635 s each on 16 vCPUs (AMD EPYC, Intel Xeon).", "run in the DFT code that needed more memory: 362 s on 8 vCPUs (AMD EPYC).", "rev-vdW-DF2 relaxation, 2 runs (108 atoms): 147 to 152 s each on 8 vCPUs (AMD EPYC, Intel Xeon).", "rev-vdW-DF2 single point, 2 runs (108 atoms): 57 to 82 s each on 16 vCPUs (AMD EPYC, Intel Xeon).", "vdW-DF2 relaxation, 2 runs (108 atoms): 225 to 612 s each on 8 vCPUs (AMD EPYC, Intel Xeon).", "vdW-DF2 single point, 2 runs (108 atoms): 77 to 105 s each on 16 vCPUs (AMD EPYC, Intel Xeon)."]}